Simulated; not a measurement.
{"formula": "TiCr", "space_group": "P2_1/m", "property": "relaxed structure and formation energy", "method": {"name": "r²SCAN", "program": "dft", "known_error": "On magnetic metals in our tests, it missed measured formation enthalpies by 0.08 eV per atom and volumes by 2% on average. Its competing phases and elements may have used any of our builds. Put on one zero, their energies agreed within 0.13 meV per atom in nine of ten, but about one magnetic run in fifty ended in another state."}, "notes": ["A learned potential took the relaxation's first steps, and DFT finished it. No distortion of lower symmetry was looked for, except any that an order of spins or orbitals brings, so the crystal may be unstable against one.", "The hull is built from a list of measured and predicted phases of these elements, in the same method. Most of those were relaxed by a learned potential and then loosely by DFT, which in a few left the potential's cell as it was.", "In our tests the cohesive energies of 22 transition metals missed by 0.4 eV per atom on average, and a compound carries its elements' errors in proportion.", "The states at the Fermi level are averaged over about 0.1 eV.", "A label such as Ti1 counts that element's sites, in the structure's order.", "The formation energy is relative to ω-Ti (lower in r²SCAN than its usual form) and antiferromagnetic bcc Cr.", "r²SCAN puts the magnetic metals Cr, Fe and Co too low in energy beside many of their compounds, so one that has been made can seem unstable, most of all where that element is among its competing phases. In our tests, the formation energies of CoSb, Co₂P, Zr₂Co, HfCo₂, FeGe, FeSi and Cr₃Si lay about 0.1 to 0.2 eV per atom above measured ones, but those of Pt's alloys with Cr or Fe (CrPt₃, FePt, FePt₃ and Fe₃Pt) lay about as far below.", "r²SCAN can give a metal moments that are too large, or that the real one lacks, and can choose the wrong order."], "structure": {"cell": {"a": 5.17, "b": 4.349, "c": 5.383, "beta": 100.73}, "sites": [["Ti", "2e", 0.1165, 0.25, 0.1828], ["Ti", "2e", 0.6626, 0.25, 0.4456], ["Cr", "2e", 0.1496, 0.25, 0.6969], ["Cr", "2e", 0.6092, 0.25, 0.9364]], "relaxed_in": "r²SCAN", "before_relaxation": {"source": "a calculated one from the Open Quantum Materials Database", "space_group": "P2_1/m", "cell": {"a": 5.024, "b": 4.242, "c": 5.289, "beta": 100.97}, "sites": [["Ti", "2e", 0.1156, 0.25, 0.181], ["Ti", "2e", 0.6538, 0.25, 0.4418], ["Cr", "2e", 0.1538, 0.25, 0.7008], ["Cr", "2e", 0.5864, 0.25, 0.9326]]}}, "values": {"formation_energy_eV_per_atom": 0.076, "energy_above_hull_meV_per_atom": 76, "cohesive_energy_eV_per_atom": 4.01, "band_gap_eV": 0.0, "states_at_fermi_level_per_eV_per_atom": 0.67, "unenhanced_sommerfeld_coefficient_mJ_per_K2_per_mol_of_atoms": 1.58, "density_g_per_cm3": 5.58, "volume_Å3_per_atom": 14.86, "magnetic_order": "antiferromagnetic", "kind_of_order_is_decided_in_this_method": true, "net_moment_μB_per_formula_unit": 0.0, "dimensions_of_bonding": 3, "is_polar": false, "nearest_neighbours_Å": {"Cr–Cr": 2.48, "Ti–Cr": 2.56}, "neighbours": {"Ti1": "8 Cr (7 at 2.65 to 2.74 and 1 at 3.08 Å) and 6 Ti (1 at 2.91, 1 at 2.96 and 4 at 3.03 Å)", "Ti2": "8 Cr (5 at 2.56 to 2.71 and 3 at 3.14 to 3.19 Å) and 6 Ti at 2.88 to 3.03 Å", "Cr1": "3 Cr (1 at 2.48 and 2 at 3.04 Å) and 8 Ti (7 at 2.56 to 2.74 and 1 at 3.19 Å)", "Cr2": "5 Cr (1 at 2.48, 2 at 2.60 and 2 at 3.04 Å) and 8 Ti (5 at 2.70 to 2.74 and 3 at 3.08 to 3.14 Å)"}, "lowest_mixture_of_other_formulas": [{"formula": "Cr", "share_of_atoms": 0.5}, {"formula": "Ti", "share_of_atoms": 0.5}], "energy_above_that_mixture_meV_per_atom": 76}, "notes_on_the_results": {"notes": ["Another structure of this formula, one from the Materials Project in space group Cmmm, lies 79 meV per atom above the crystal."]}, "run_times": {"relaxation_and_ground_state": ["The learned potential PET-OMat, first guess at the structure, which DFT may not use (8 atoms): 7 s on 4 vCPUs (Intel Xeon).", "r²SCAN single point (8 atoms, 90 k-points, spin-polarised): 51 s on 4 vCPUs (Intel Xeon).", "r²SCAN relaxation, 5 runs: from 15 s (8 atoms, 336 k-points, 7 steps) to 71 s (8 atoms, 336 k-points, spin-polarised, 7 steps) on 16 vCPUs, summing to 3.2 min.", "r²SCAN single point (8 atoms, 360 k-points, light settings): 14 s on 4 vCPUs (Intel Xeon).", "r²SCAN single point, 32 runs (spin-polarised): from 6 s (8 atoms, 432 k-points, light settings) to 1.9 min (16 atoms, 180 k-points, light settings) on 16 vCPUs, summing to 17 min.", "r²SCAN single point with band energies (16 atoms, 378 k-points, bands at 271 k-points, spin-polarised): 68 s on 16 vCPUs (Intel Xeon).", "Together these used 5.7 vCPU-hours."]}}